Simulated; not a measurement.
{"formula": "Ag2WO4", "space_group": "Fd-3m", "property": "relaxed structure and ground state", "method": {"name": "r²SCAN", "program": "VASP 6.6.1", "in_general": "The crystal is relaxed with density functional theory in VASP, a plane-wave PAW code, using r²SCAN, a meta-GGA functional, with spin. DFT starts from a learned potential's guess (PET-MAD or PET-OMat) where that lies near the starting structure, and from the starting structure too where the guess goes far. A few collinear magnetic orders are tried wherever a moment survives, and the relaxation keeps the starting symmetry unless such an order lowers it. All this is at 0 K, for perfectly ordered crystals, without zero-point energy, spin–orbit coupling, a Hubbard U or long-range dispersion forces. VASP gives the energies, forces and stresses, and our own optimiser moves the atoms and the cell, with the stress corrected for the finite cutoff."}, "structure": {"origin_choice": 2, "cell": {"a": 9.347}, "sites": [["Ag", "16c", 0, 0, 0], ["W", "8b", 0.375, 0.375, 0.375], ["O", "32e", 0.2645, 0.2645, 0.2645]], "relaxed_in": "r²SCAN", "starting_structure": "a calculated one from the Open Quantum Materials Database", "before_relaxation": {"space_group": "Fd-3m", "origin_choice": 2, "cell": {"a": 9.34}, "sites": [["Ag", "16c", 0, 0, 0], ["W", "8b", 0.375, 0.375, 0.375], ["O", "32e", 0.2635, 0.2635, 0.2635]]}}, "values": {"volume_Å3_per_atom": 14.58, "density_g_per_cm3": 7.54, "formation_energy_eV_per_atom": -1.395, "cohesive_energy_eV_per_atom": 4.96, "band_gap_eV": 2.11, "least_direct_gap_eV": 2.11, "magnetic_order": "none"}, "notes_on_the_results": {"notes": ["Relaxed Ag₂WO₄: space group Fd-3m, 14 atoms in the primitive cell, 14.58 Å³ per atom, 7.54 g/cm³", "Neighbours: Ag has 6 O at 2.48 Å [AgO₆ octahedron, angles 84 to 96°]. W has 4 O at 1.79 Å [WO₄ tetrahedron]. O has 1 W at 1.79 Å and 3 Ag at 2.48 Å. The shortest Ag–Ag distance is 3.30 Å and Ag–W 3.88 Å.", "Formation energy: −1.395 eV per atom, from fcc Ag (space group Fm-3m), bcc W (space group Im-3m) and O₂ molecules.", "Magnetism: no moments survive from a start with parallel spins.", "Band gap (r²SCAN): 2.11 eV, direct, at Γ."]}, "run_times": {"this_calculation": ["The learned potential PET-MAD, first guess at the structure, which DFT may not use (14 atoms): 17 s on 4 vCPUs (AMD EPYC).", "VASP, r²SCAN single point, 2 runs (14 atoms): 2.3 min (3×3×3 k-mesh, spin-polarised, light settings) and 3.2 min (5×5×5 k-mesh) on 4 vCPUs (AMD EPYC).", "The learned potential PET-OMat, finite-difference Hessian to precondition DFT's relaxation (14 atoms): 11 s on 4 vCPUs (AMD EPYC).", "VASP, r²SCAN relaxation (14 atoms, 3×3×3 k-mesh, 2 steps): 3.2 min on 4 vCPUs (AMD EPYC).", "VASP, r²SCAN single point with band energies (14 atoms, 4×4×4 k-mesh, bands at 34 k-points): 7.0 min on 4 vCPUs (AMD EPYC).", "Together these used 65 vCPU-minutes."]}}